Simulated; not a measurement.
{"title": "A matched pair for the selective deposition of HfO₂: HfCl₄, with tBuCOOH as the inhibitor, on Cu(111) and on SiO₂", "precursor": "HfCl₄ [hafnium tetrachloride]", "inhibitor": "tBuCOOH [pivalic acid]", "co-reactant": "H₂O [water]", "series": ["Selective deposition: HfCl₄ [hafnium tetrachloride], after each inhibitor, on two surfaces. The first is bare Cu(111), and the second is amorphous SiO₂ with 4.1 OH per nm²"], "method": "Plane-wave PAW DFT, on periodic slabs. Learned potentials quenched any glass and proposed the poses and paths, and r²SCAN+rVV10 refined the lowest, so it gives the structures, bond lengths and charges. The other functionals' energies are single points on those structures, with hybrids only where the slab has a gap. A lower pose or path may exist, and only a few sorts of first reaction were searched. On a layer those were up to three sorts at what is left of the surface, and one attack on the inhibitor.", "known_errors": "Such calculations failed our test of whether they predict a measured selectivity. A kinetic rule, which we fixed beforehand, turned their energies into a call of growth on one surface, on the other, or with no selectivity. It was right for 22 of 50 published cases (44%), where always saying “no selectivity” is right for 25. Of the 25 selective cases it got 6 and had 3 backwards, and it called 9 of the other 25 selective. Where all the functionals agreed it was right for 19 of 38. On 24 further cases it got 11, as does that same guess. This tests the slabs, the energies and that rule together, and says nothing of any one energy's accuracy. The simpler comparisons of rates that are given here weren't tested themselves, and neither they nor the methods' agreement should be read as a forecast of whether or where a film grows. Each surface is one small, ideal patch, which is taken to stay as it is. A rate is that of the most reactive site that was found, however scarce, so a face with few such sites can seem as reactive as one with many. Steps, grain boundaries, dirt, later reactions, the precursor's decomposition in the gas and the growth of nuclei are left out, so a ratio of first steps' rates isn't a film's selectivity. This method's transition states missed our check against measurements: r²SCAN+rVV10 put 18 of 19, mostly of small molecules on silicon and metals, lower against the gas than experiments do, and was off by 0.38 eV on average (76% of their mean size, or 3.7 decades in a rate at 250 °C), and rev-vdW-DF2 by 0.30 eV (59%). A second check judged r²SCAN+rVV10's mean errors by pass marks that we fixed beforehand. Its measurements are mostly of small molecules, and its desorptions mostly of weakly bound ones, near 200 K. The 55 free-energy barriers to desorption from metals were 22% off, mostly too high, which passes, but is no better than guessing one value for all (rev-vdW-DF2 was 30% off, mostly too low, and misses). Without Au and Ag r²SCAN+rVV10's error is 32%, which would miss. The 31 on bare oxides and graphite were 18% off, which passes (rev-vdW-DF2 was 29% off, and misses). The 20 prefactors of desorption were 1.5 decades off, mostly too high, which only just passes, but is no better than guessing one value for all. The 16 free-energy barriers to a first reaction on metals were 26% off, mostly too low, which misses (rev-vdW-DF2 was 26% off, mostly too low, and misses). The 14 free-energy barriers to a layer's decomposition on metals were 51% off, mostly too high, which misses, and is no better than guessing one value for all (rev-vdW-DF2 was 50% off, and misses). The worst was four times too high, in a perfect layer that left its fragments no free site, and 3 more layers gave no value. The 10 chances that a precursor reacts at a collision were 4.2 decades off, too high in 8, which misses, and is no better than guessing one value for all (rev-vdW-DF2 was 4.0 decades off, too high in 8, and misses). About half of those references are our estimates from the dose that saturates a face, whereas the calculation is for its best site. The 12 chances that H₂ or CH₄ reacts at a collision with a metal were 1.6 decades off, too high in 12, which passes (rev-vdW-DF2 was 1.0 decades off, too high in 10, and passes). The 43 full layers' densities were 27% off, which misses. On metals the outcome was right for 42 of 43 molecules that react on heating, and 18 of 27 that leave whole, which misses. Another 5 of its slowest cases hadn't ended. No rate was checked for a precursor of Mo, Ru or Hf, on a native oxide, or for any precursor on a layer. The SiO₂ slab isn't in its lowest form. The values here count from the slab as it was prepared, unless they say otherwise.", "definitions": "Energies are electronic ones, in eV, with no zero-point term. A binding energy, a top and a reaction energy count from the surface and the molecule apart, and are negative where they lie lower. A reaction's top is its highest saddle, or what stands in for one, and its products may lie higher still. Its barrier is that top above the whole molecule's bound state, as it's given. No barrier was searched between that state and the gas or a path's start, so the desorption barrier is taken as the binding's size. A reaction's values are those of the site where its path was followed, and its product may lie lower at another. A table of the fastest reaction's rates takes each method's own fastest at each temperature. But on a layer each reaction's way in from the gas was followed too, and gives the top where it's the harder step. A layer's loss counts from the intact layer, with any co-reactant apart. It's that of one of the better-held molecules, so a weaker one may go sooner, and the last ones later. A method that has no value for it is given r²SCAN+rVV10's in the fates. Those and the uptakes are a freshly dosed layer's, before any co-reactant. A star marks what is bound to the surface, and ·H a molecule or ligand that has taken up a hydrogen.", "rates": {"about": "Rates are by transition-state theory, from each named method's energies on r²SCAN+rVV10's structures, with a value for each temperature. The spread is the range of the methods' logarithms. rev-vdW-DF2 and optB88-vdW are close kin, so their agreement shows little. Gases are ideal, with their translation, rigid rotation, symmetry number and spin. Calculated vibrations are r²SCAN+rVV10's harmonic ones, of the whole molecule and of the surface's light atoms that it engages. A small imaginary one counts as real, and any under 50 cm⁻¹ is raised to that. Vibrations from the clean face are r²SCAN+rVV10's harmonic ones for the same sort of state without the inhibitor, so they leave out any entropy that crowding takes. Estimated vibrations come from a rule of ours, which turns a gas's rigid motions into soft vibrations and is fitted to calculated ones, so their prefactors are only typical ones. On 919 calculated states, most of them outside that fit, it misses the free energy's thermal part by 12% on average (about 13-fold in a rate at 280 °C), and by far more with bulky ligands, so it's shifted to match a like calculated state where there is one. Every site is taken to cover 0.2 nm², to match the calculated one, to ignore its neighbours and to trap each molecule that strikes it while it's empty. Desorption follows from that by detailed balance. “At once” marks a constant over kT/h, about 10¹³ s⁻¹, where this theory fails and no spread is given. A reaction's rate is how fast an unreacted site is converted for good, if that were its only reaction. A product can fall back until its by-product leaves, or until a further step uses it up, which is assumed to take a second. Only the time that a site spends unreacted is counted, so a rate can exceed that step's. A layer's group that leaves as a molecule counts as lost only once it's in the gas. An H atom that splits off an arriving molecule on a metal is assumed not to return. The rate includes the wait for a molecule, so it can't exceed the collisions, and methods that all reach that limit may still differ on the barrier. Tunnelling, other conformers and a weakly bound molecule's free gliding are left out, so the spread isn't the whole error. These are single steps on an ideal face, and not rates of growth.", "celsius": [150, 250, 350], "pressures_Pa": {"precursor": 10, "inhibitor": 100, "co-reactant": 100}}, "surfaces": {"Cu(111)": {"is": "bare Cu(111)", "work_function_eV": {"r²SCAN+rVV10": 4.93}}, "SiO₂": {"is": "amorphous SiO₂ with 4.1 OH per nm²", "note": "This is one patch of 1.5 nm² of one glass, whose sites differ from each other and from other patches'. It has strained small rings, and hollows about 5 Å deep.", "slab's_band_edges_from_the_vacuum_eV": {"r²SCAN+rVV10": {"highest_filled": -8.15, "lowest_empty": -1.93}, "HSE06-D3(BJ)": {"highest_filled": -9.09, "lowest_empty": -1.75}}}}, "precursor_on_the_clean_surfaces": {"Cu(111)": {"cell": "0.88 nm², 64 atoms before the gas, 4×4 k-points and 510 eV", "whole_molecule": {"held_by": "4 bonds between its Hf and the face's Cu and 3 bonds between its Cl and the face's Cu", "shortest_distances_Å": {"its Hf to the face's Cu": 2.51, "its Cl to the face's Cu": 2.43}, "its_most_stretched_bond": "Hf–Cl, by 8%", "bader_charge_of_the_bound_molecule_e": -0.3, "binding_energy_eV": {"r²SCAN+rVV10": -1.24, "rev-vdW-DF2": -0.72, "optB88-vdW": -0.78, "spread": "0.52 eV (42%)"}, "vibrations": "calculated", "desorption": {"log10_prefactor_per_second_at_250_C": 16.5, "log10_rate_constant_per_second": {"r²SCAN+rVV10": [3.0, 5.6, 7.4], "rev-vdW-DF2": [9.2, 10.6, 11.6], "optB88-vdW": [8.5, 10.1, 11.1], "spread": [6.2, 5.0, 4.2]}}}, "fastest_reaction_by_r²SCAN+rVV10_at_250_C": {"equation": "HfCl₄ → HfCl₃* + Cl*", "doubts": ["Some of these results are doubtful; see the notes after them."], "sort": "scission of its Hf–Cl bond", "lengths_at_its_top_Å": {"Hf–Cl, parting": 2.95}, "bader_charge_of_the_gas's_atoms_at_its_end_e": -0.21, "reaction_energy_eV": {"r²SCAN+rVV10": -1.19, "rev-vdW-DF2": -0.71, "optB88-vdW": -0.77, "spread": "0.48 eV (40%)"}, "vibrations": "calculated", "log10_prefactor_per_second_at_250_C": 12.8, "notes_on_the_results": {"doubts": ["By r²SCAN+rVV10 at 250 °C its product mostly falls back, so its rate rests on the assumed further step, and would be higher if that is quicker, as when its parts move apart on the metal or one of them desorbs."]}}}, "SiO₂": {"cell": "1.45 nm², 101 atoms before the gas, 1×1 k-points and 540 eV", "whole_molecule": {"held_by": "2 bonds between its Hf and the face's O and 2 hydrogen bonds between its Cl and the face's H", "shortest_distances_Å": {"its Hf to the face's O": 2.32, "its Cl to the face's H": 2.36}, "its_most_stretched_bond": "Hf–Cl, by 6%", "bader_charge_of_the_bound_molecule_e": -0.04, "binding_energy_eV": {"r²SCAN+rVV10": -1.32, "rev-vdW-DF2": -1.03, "optB88-vdW": -1.28, "HSE06-D3(BJ)": -1.36, "ωB97M-V": -1.44, "spread": "0.41 eV (31%)"}, "vibrations": "calculated", "desorption": {"log10_prefactor_per_second_at_250_C": 17.4, "log10_rate_constant_per_second": {"r²SCAN+rVV10": [3.0, 5.7, 7.6], "rev-vdW-DF2": [6.4, 8.5, 9.9], "optB88-vdW": [3.5, 6.2, 8.0], "HSE06-D3(BJ)": [2.5, 5.4, 7.3], "ωB97M-V": [1.6, 4.6, 6.7], "spread": [4.8, 3.9, 3.2]}}}, "fastest_reaction_by_r²SCAN+rVV10_at_250_C": {"equation": "O–H* + HfCl₄ → O–HfCl₃* + HCl", "sort": "exchange of its Cl with the face's O–H", "lengths_at_its_top_Å": {"O–H, parting": 1.39, "H–Cl, forming": 1.43, "Hf–O, forming": 2.1}, "reaction_energy_with_the_by_product_in_the_gas_eV": {"r²SCAN+rVV10": -0.56, "rev-vdW-DF2": -0.43, "optB88-vdW": -0.59, "HSE06-D3(BJ)": -0.66, "ωB97M-V": -0.67, "spread": "0.24 eV (43%)"}, "desorption_barrier_of_the_by_product_eV": {"r²SCAN+rVV10": 0.5, "rev-vdW-DF2": 0.4, "optB88-vdW": 0.49, "HSE06-D3(BJ)": 0.43, "ωB97M-V": 0.49, "spread": "0.10 eV (20%)"}, "vibrations": "calculated", "log10_prefactor_per_second_at_250_C": 12.5}}}, "inhibitor_on_the_clean_surfaces": {"Cu(111)": {"cell": "0.88 nm², 64 atoms before the gas, 4×4 k-points and 540 eV", "whole_molecule": {"held_by": "1 bond between its O and the face's Cu", "shortest_distances_Å": {"its O to the face's Cu": 2.08}, "bader_charge_of_the_bound_molecule_e": -0.04, "binding_energy_eV": {"r²SCAN+rVV10": -0.83, "rev-vdW-DF2": -0.59, "optB88-vdW": -0.7, "spread": "0.24 eV (29%)"}, "vibrations": "calculated", "desorption": {"log10_prefactor_per_second_at_250_C": 16.8, "log10_rate_constant_per_second": {"r²SCAN+rVV10": [7.9, 9.6, 10.8], "rev-vdW-DF2": [10.8, 12.0, 12.7], "optB88-vdW": [9.5, 10.9, 11.8], "spread": [2.9, 2.4, 1.9]}}}, "fastest_reaction_by_r²SCAN+rVV10_at_250_C": {"equation": "tBuCOOH → O₂CtBu* + H*, by O–H scission", "doubts": ["Some of these results are doubtful; see the notes after them."], "sort": "scission of its O–H bond", "lengths_at_its_top_Å": {"O–H, parting": 1.44}, "bader_charge_of_the_gas's_atoms_at_its_end_e": -0.95, "reaction_energy_eV": {"r²SCAN+rVV10": -1.3, "rev-vdW-DF2": -0.85, "optB88-vdW": -0.96, "spread": "0.45 eV (35%)"}, "vibrations": "calculated", "log10_prefactor_per_second_at_250_C": 12.8, "notes_on_the_results": {"doubts": ["By r²SCAN+rVV10 at 250 °C its H could return within a second, so its rate holds only if that H is carried off."]}}, "other_reactions": [{"equation": "tBuCOOH → C₅H₉O₂* + H*, by C–H scission", "doubts": ["Some of these results are doubtful; see the notes after them."], "r²SCAN+rVV10": {"reaction_energy_eV": -0.01}, "notes_on_the_results": {"doubts": ["Its reaction energy is that of a lower form of the product, to which no way was calculated."]}}]}, "SiO₂": {"cell": "1.45 nm², 101 atoms before the gas, 1×1 k-points and 540 eV", "whole_molecule": {"held_by": "2 hydrogen bonds between its O and the face's H and 1 hydrogen bond between its H and the face's O", "shortest_distances_Å": {"its O to the face's H": 1.74, "its H to the face's O": 1.83}, "bader_charge_of_the_bound_molecule_e": 0.04, "binding_energy_eV": {"r²SCAN+rVV10": -1.32, "rev-vdW-DF2": -1.24, "optB88-vdW": -1.47, "HSE06-D3(BJ)": -1.36, "ωB97M-V": -1.3, "spread": "0.23 eV (17%)"}, "vibrations": "calculated", "desorption": {"log10_prefactor_per_second_at_250_C": 18.7, "log10_rate_constant_per_second": {"r²SCAN+rVV10": [4.1, 6.9, 8.8], "rev-vdW-DF2": [5.1, 7.7, 9.5], "optB88-vdW": [2.3, 5.4, 7.6], "HSE06-D3(BJ)": [3.6, 6.5, 8.5], "ωB97M-V": [4.4, 7.1, 8.9], "spread": [2.8, 2.3, 1.9]}}}, "fastest_reaction_by_r²SCAN+rVV10_at_250_C": {"equation": "OH* + tBuCOOH → O₂CtBu* + H₂O", "doubts": ["Some of these results are doubtful; see the notes after them."], "sort": "condensation of its O–H with the face's O–H group", "lengths_at_its_top_Å": {"O–H, parting": 1.03, "Si–O, parting": 1.71, "H–O, forming": 1.47, "Si–O, forming": 1.99}, "reaction_energy_with_the_by_product_in_the_gas_eV": {"r²SCAN+rVV10": -0.14, "rev-vdW-DF2": -0.07, "optB88-vdW": -0.25, "HSE06-D3(BJ)": -0.16, "ωB97M-V": -0.2, "spread": "0.18 eV (129%)"}, "the_same_with_the_product_settled_to_a_lower_form_which_the_rates_do_not_use_eV": {"r²SCAN+rVV10": -0.32, "rev-vdW-DF2": -0.26, "optB88-vdW": -0.41, "HSE06-D3(BJ)": -0.36, "ωB97M-V": -0.37, "spread": "0.15 eV (47%)"}, "desorption_barrier_of_the_by_product_eV": {"r²SCAN+rVV10": 0.33, "rev-vdW-DF2": 0.28, "optB88-vdW": 0.33, "HSE06-D3(BJ)": 0.28, "ωB97M-V": 0.3, "spread": "0.05 eV (15%)"}, "vibrations": "calculated", "log10_prefactor_per_second_at_250_C": 12.5, "notes_on_the_results": {"doubts": ["One of its bonds parts where no saddle was located, so its saddle is that of another stage."]}}, "other_reactions": [{"equation": "tBuCOOH → O₂CtBu* + H*, by O–H scission, opening one of the face's Si–O bonds", "doubts": ["Some of these results are doubtful; see the notes after them."], "r²SCAN+rVV10": {"reaction_energy_eV": -0.81}, "notes_on_the_results": {"doubts": ["At 250 °C its product mostly falls back.", "Its reaction energy is that of a lower form of the product, to which no way was calculated."]}}]}}, "inhibitor_layers": {"Cu(111)": {"form": "a layer of C₅H₉O₂ from tBuCOOH, held by O–Cu bonds (tBuCOOH → C₅H₉O₂* + ½ H₂)", "molecules_in_the_cell": 5, "molecules_per_nm2": 3.4, "height_Å": 5.7, "bonds_to_the_face": {"O–Cu": {"for_each_molecule": 2.0, "mean_Å": 1.98}}, "share_of_the_face_hidden_from_above": 0.88, "widest_opening_from_above_Å": 1.9, "widest_opening_with_one_missing_Å": 3.7, "energy_of_adding_the_first_eV": {"r²SCAN+rVV10": -0.93, "rev-vdW-DF2": -0.63, "optB88-vdW": -0.78, "spread": "0.30 eV (32%)"}, "loss_by_heat": {"equation": "C₅H₉O₂* → C₅H₉O* + O*", "doubts": ["An acid's layer on a metal may also decompose by C–H scission, which wasn't searched, and so may go far sooner than this.", "Some of these results are doubtful; see the notes after them."], "reaction_energy_eV": {"r²SCAN+rVV10": 1.45, "rev-vdW-DF2": 1.62, "optB88-vdW": 1.66, "spread": "0.21 eV (14%)"}, "vibrations": "calculated and estimated", "log10_rate_of_crossing_its_top_per_molecule_per_second": {"r²SCAN+rVV10": [-7.3, -3.4, -0.7], "rev-vdW-DF2": [-7.8, -3.8, -1.1], "optB88-vdW": [-8.4, -4.3, -1.5], "spread": [1.1, 0.9, 0.8]}, "notes_on_the_results": {"doubts": ["By r²SCAN+rVV10 at 250 °C its product mostly falls back, so its rate of crossing is an upper limit on its decomposing by this path.", "In C₅H₉O₂* → C₅H₉O* + O* nothing was followed to the gas. Its products lie where the path ended, which may be far above their lowest places. So the molecule may decompose nearly as fast as it crosses that top."]}}, "loss_by_H₂O": {"equation": "C₅H₉O₂* + H₂O → tBuCOOH + OH*", "doubts": ["Some of these results are doubtful; see the notes after them."], "note": "In r²SCAN+rVV10 its top is crossed far faster than this, and the rate is set by the escape of what leaves.", "reaction_energy_with_the_by_product_adsorbed_eV": {"r²SCAN+rVV10": -0.39, "rev-vdW-DF2": -0.25, "optB88-vdW": -0.31, "spread": "0.14 eV (36%)"}, "vibrations": "calculated", "notes_on_the_results": {"doubts": ["A stretch of its way has no located saddle, and a higher one may lie there."]}}}, "SiO₂": {"form": "a layer of C₅H₉O₂ from tBuCOOH, held by O–Si bonds, in place of some of the face's OH (tBuCOOH + OH* → C₅H₉O₂* + H₂O)", "molecules_in_the_cell": 4, "molecules_per_nm2": 2.8, "height_Å": 3.9, "bonds_to_the_face": {"O–Si": {"for_each_molecule": 1.0, "mean_Å": 1.65}}, "hydrogen_bonds": {"the face's O–H to its O": {"for_each_molecule": 0.2, "mean_Å": 1.72}}, "share_of_the_face_hidden_from_above": 0.78, "widest_opening_from_above_Å": 2.5, "widest_opening_with_one_missing_Å": 5.6, "face's_protons_left_in_the_cell": {"O–H": 2}, "energy_of_adding_the_first_eV": {"r²SCAN+rVV10": -0.32, "rev-vdW-DF2": -0.27, "optB88-vdW": -0.41, "HSE06-D3(BJ)": -0.35, "ωB97M-V": -0.37, "spread": "0.14 eV (44%)"}, "loss_by_heat": {"equation": "C₅H₉O₂* + H* → tBuCOOH", "doubts": ["Some of these results are doubtful; see the notes after them."], "reaction_energy_with_the_by_product_in_the_gas_eV": {"r²SCAN+rVV10": 1.79, "rev-vdW-DF2": 1.45, "optB88-vdW": 1.68, "HSE06-D3(BJ)": 1.74, "ωB97M-V": 1.8, "spread": "0.35 eV (20%)"}, "vibrations": "calculated", "log10_rate_per_molecule_per_second": {"r²SCAN+rVV10": [-2.2, 1.2, 3.2], "rev-vdW-DF2": [1.3, 3.7, 5.3], "optB88-vdW": [-0.8, 2.8, 4.9], "HSE06-D3(BJ)": [-1.8, 1.3, 3.3], "ωB97M-V": [-2.3, 1.2, 3.3], "spread": [3.6, 2.5, 2.1]}, "notes_on_the_results": {"doubts": ["The step C₅H₉O₂* + H* → tBuCOOH uses up a cell's 2 remaining acidic H, so by itself it can take at most 2 of its 4 molecules, and only thins the layer.", "The layer is crowded, in that its weakest molecule gains 0.4 eV less than a lone one in r²SCAN+rVV10. Any one molecule's loss can relieve that, so a fast loss may only thin the layer."]}}, "loss_by_H₂O": {"equation": "C₅H₉O₂* + H₂O → tBuCOOH + OH*", "doubts": ["Some of these results are doubtful; see the notes after them."], "vibrations": "calculated", "notes_on_the_results": {"doubts": ["One of its bonds parts where no saddle was located, so its saddle is that of another stage.", "The layer is crowded, in that its weakest molecule gains 0.4 eV less than a lone one in r²SCAN+rVV10. Any one molecule's loss can relieve that, so a fast loss may only thin the layer."]}}}}, "precursor_on_a_full_layer": {"Cu(111)": {"cell": "1.48 nm², with 188 atoms in the slab and its layer, 2×2 k-points and a cutoff of 540 eV", "whole_molecule": {"held_by": "no bond or hydrogen bond, going by distances", "shortest_distances_Å": {"its Hf to an inhibitor's H": 3.1}, "height_of_its_Hf_above_the_undisturbed_layer's_highest_heavy_atom_Å": 3.4, "bader_charge_of_the_bound_molecule_e": 0.0, "binding_energy_eV": {"r²SCAN+rVV10": -0.35, "rev-vdW-DF2": -0.3, "optB88-vdW": -0.46, "spread": "0.16 eV (46%)"}, "vibrations": "estimated", "desorption": {"log10_rate_constant_per_second": {"r²SCAN+rVV10": ["at once", "at once", "at once"], "rev-vdW-DF2": ["at once", "at once", "at once"], "optB88-vdW": [12.3, "at once", "at once"]}}}}, "SiO₂": {"note": "These take the layer as given, though r²SCAN+rVV10 doesn't show it to stay at 250 or 350 °C.", "cell": "1.45 nm², with 157 atoms in the slab and its layer, 1×1 k-points and a cutoff of 540 eV", "whole_molecule": {"held_by": "bonding of its Hf to an inhibitor's O, bonding of its Hf to the face's O and hydrogen bonding of its Cl to the face's H", "shortest_distances_Å": {"its Cl to the face's H": 2.48, "its Hf to the face's O": 2.34, "its Hf to an inhibitor's O": 2.2}, "height_of_its_Hf_above_the_undisturbed_layer's_highest_heavy_atom_Å": -2.5, "bader_charge_of_the_bound_molecule_e": -0.06, "binding_energy_eV": {"r²SCAN+rVV10": -1.11, "rev-vdW-DF2": -0.79, "optB88-vdW": -1.17, "HSE06-D3(BJ)": -1.17, "ωB97M-V": -1.34, "spread": "0.55 eV (50%)"}, "vibrations": "estimated", "desorption": {"log10_prefactor_per_second_at_250_C": 17.9, "log10_rate_constant_per_second": {"r²SCAN+rVV10": [4.6, 7.2, 8.9], "rev-vdW-DF2": [8.5, 10.3, 11.5], "optB88-vdW": [3.9, 6.6, 8.4], "HSE06-D3(BJ)": [4.0, 6.7, 8.5], "ωB97M-V": [1.9, 5.0, 7.1], "spread": [6.6, 5.3, 4.4]}}}, "fastest_reaction_by_r²SCAN+rVV10_at_250_C": {"equation": "O–H* + HfCl₄ → O–HfCl₃* + HCl", "sort": "exchange of its Cl with the face's O–H", "lengths_at_its_top_Å": {"O–H, parting": 1.51, "H–Cl, forming": 1.38, "Hf–O, forming": 2.09}, "reaction_energy_with_the_by_product_in_the_gas_eV": {"r²SCAN+rVV10": -0.71, "rev-vdW-DF2": -0.53, "optB88-vdW": -0.81, "HSE06-D3(BJ)": -0.79, "ωB97M-V": -0.91, "spread": "0.38 eV (54%)"}, "desorption_barrier_of_the_by_product_eV": "The products lie under 0.1 eV higher apart than where the path ended, which may be a strained state.", "vibrations": "calculated and from the clean face and estimated", "log10_prefactor_per_second_at_250_C": 13.1}, "other_reactions": [{"equation": "[C₅H₉O₂]* + HfCl₄ → Cl* + [C₅H₉O₂]HfCl₃, where the inhibitor's group is in square brackets", "doubts": ["Its way in between the inhibitors wasn't followed all the way from the gas, and may have a higher point.", "Some of these results are doubtful; see the notes after them."], "r²SCAN+rVV10": {"reaction_energy_with_the_by_product_in_the_gas_eV": 0.11}, "notes_on_the_results": {"doubts": ["The surface without what leaves was built afresh from the undisturbed layer, which gave a lower form than the search's own. No path to that form was searched."]}}]}}, "precursor_on_a_layer_with_one_molecule_missing": {"Cu(111)": {"cell": "1.48 nm², with 172 atoms in the slab and its layer, 2×2 k-points and a cutoff of 540 eV", "doubts": ["Some of these results are doubtful; see the notes after them."], "not_searched": ["No further reaction was searched, since in the learned potential the precursor reacts freely with the face itself."], "whole_molecule": {"held_by": "bonding of its Hf to an inhibitor's O, bonding of its Hf to the face's Cu and bonding of its Cl to the face's Cu", "shortest_distances_Å": {"its Cl to the face's Cu": 2.44, "its Hf to the face's Cu": 2.87, "its Hf to an inhibitor's O": 1.97}, "height_of_its_Hf_above_the_undisturbed_layer's_highest_heavy_atom_Å": -2.3, "bader_charge_of_the_bound_molecule_e": -0.09, "binding_energy_eV": {"r²SCAN+rVV10": -2.33, "rev-vdW-DF2": -1.8, "optB88-vdW": -1.97, "spread": "0.53 eV (23%)"}, "vibrations": "estimated", "desorption": {"log10_prefactor_per_second_at_250_C": 16.8, "log10_rate_constant_per_second": {"r²SCAN+rVV10": [-10.2, -5.0, -1.5], "rev-vdW-DF2": [-3.9, 0.1, 2.8], "optB88-vdW": [-6.0, -1.6, 1.4], "spread": [6.3, 5.1, 4.3]}}}, "fastest_reaction_by_r²SCAN+rVV10_at_250_C": {"equation": "HfCl₄ → HfCl₃* + Cl*", "doubts": ["Some of these results are doubtful; see the notes after them."], "sort": "scission of its Hf–Cl bond", "lengths_at_its_top_Å": {"Hf–Cl, parting": 3.59}, "vibrations": "from the clean face and estimated", "log10_prefactor_per_second_at_250_C": 13.1, "notes_on_the_results": {"doubts": ["By r²SCAN+rVV10 at 250 °C its product mostly falls back, so its rate rests on the assumed further step, and would be higher if that is quicker, as when its parts move apart on the metal or one of them desorbs.", "The search moved inhibitors by up to 2.9 Å across the face, and the energies include that. No barrier to those moves was calculated, so the layer may block more than this shows."]}}, "notes_on_the_results": {"doubts": ["The search moved inhibitors by up to 2.0 Å across the face, and the energies include that. No barrier to those moves was calculated, so the layer may block more than this shows."]}}, "SiO₂": {"note": "These take the layer as given, though r²SCAN+rVV10 doesn't show it to stay at 250 or 350 °C.", "cell": "1.45 nm², with 143 atoms in the slab and its layer, 1×1 k-points and a cutoff of 540 eV", "whole_molecule": {"held_by": "bonding of its Hf to an inhibitor's O and hydrogen bonding of its Cl to the face's H", "shortest_distances_Å": {"its Cl to the face's H": 2.31, "its Hf to an inhibitor's O": 2.15}, "height_of_its_Hf_above_the_undisturbed_layer's_highest_heavy_atom_Å": -1.6, "bader_charge_of_the_bound_molecule_e": -0.05, "binding_energy_eV": {"r²SCAN+rVV10": -1.19, "rev-vdW-DF2": -0.96, "optB88-vdW": -1.25, "HSE06-D3(BJ)": -1.29, "ωB97M-V": -1.28, "spread": "0.33 eV (28%)"}, "vibrations": "estimated", "desorption": {"log10_prefactor_per_second_at_250_C": 17.5, "log10_rate_constant_per_second": {"r²SCAN+rVV10": [3.2, 6.0, 7.8], "rev-vdW-DF2": [6.0, 8.2, 9.7], "optB88-vdW": [2.6, 5.4, 7.4], "HSE06-D3(BJ)": [2.0, 5.0, 7.0], "ωB97M-V": [2.2, 5.1, 7.1], "spread": [4.0, 3.2, 2.7]}}}, "fastest_reaction_by_r²SCAN+rVV10_at_250_C": {"equation": "O–H* + HfCl₄ → O–HfCl₃* + HCl", "sort": "exchange of its Cl with the face's O–H", "lengths_at_its_top_Å": {"O–H, parting": 1.41, "H–Cl, forming": 1.43, "Hf–O, forming": 2.12}, "reaction_energy_with_the_by_product_in_the_gas_eV": {"r²SCAN+rVV10": -0.54, "rev-vdW-DF2": -0.35, "optB88-vdW": -0.56, "HSE06-D3(BJ)": -0.62, "ωB97M-V": -0.71, "spread": "0.36 eV (67%)"}, "desorption_barrier_of_the_by_product_eV": {"r²SCAN+rVV10": 0.46, "rev-vdW-DF2": 0.4, "optB88-vdW": 0.47, "HSE06-D3(BJ)": 0.4, "ωB97M-V": 0.44, "spread": "0.07 eV (15%)"}, "vibrations": "calculated and from the clean face and estimated", "log10_prefactor_per_second_at_250_C": 13.1}, "other_reactions": [{"equation": "[C₅H₉O₂]* + HfCl₄ → Cl* + [C₅H₉O₂]HfCl₃, where the inhibitor's group is in square brackets", "doubts": ["Some of these results are doubtful; see the notes after them."], "r²SCAN+rVV10": {"reaction_energy_with_the_by_product_in_the_gas_eV": 0.19}, "notes_on_the_results": {"doubts": ["Other bonds changed too, or an inhibitor was pushed up, and the energies include that."]}}]}}, "comparison": {"about": "These are calculated steps on ideal slabs, and no forecast of whether or where a film grows, even where the methods agree. A rule that we built on such steps called 22 of 50 published cases of selective deposition rightly (44%), where always saying “no selectivity” gets 25. What follows comes from the same states as the rates above. The precursor's uptake is how often an empty site gains it for at least a second. Where the bound molecule stays that long, every collision is assumed to count, less any that a calculated saddle before that state turns back. Otherwise it's the collisions times the chance of its likeliest reaction that leaves its central atom there. It has a range where a product can fall back or carry that atom off, or where the whole molecule, if it ignored its neighbours, would fill most sites but leaves within a second, as the further step that uses that state up takes a second or no time. Where r²SCAN+rVV10 has a by-product leave within that second, its calculated exit is the further step, and gives no range. By our own criterion the inhibitor stays where a lone molecule takes the layer's form within 100 s at 100 Pa, and then can't return to the gas within a second. A form that loses an H to a metal, or an acidic one to a bare metallic nitride's N or a metal's adsorbed O (whose hop to the metal is assumed), stays instead unless it's over 0.2 eV uphill in free energy, with that H adsorbed or gone as H₂ at 0.1 Pa, and always where we lack the H's energy. The layer is then taken to be complete, unless heat removes one of its molecules, or takes one over the top of a scission on a metal (other than a β hydrogen's), within a second, which may only thin it, and the precursor then has no rate. Nor has it where a form that wouldn't last crosses such a top, or loses one of two fragments other than H, sooner than it returns to the gas. Otherwise, where no form stays the surface is taken to be clean, though a few molecules may still break there, and where only another form does, whose layer wasn't calculated, the precursor has no rate. A layer is full by our own cut-off on what a further molecule gains, and a missing molecule's site is as it was before the inhibitor came. Further bonds, cross-links and reactions of a molecule's leftover ligands are left out, and only a few sorts of loss were searched. A form that has given off a by-product is assumed not to return, though on a hydroxylated oxide it might, by taking a neighbouring OH's proton.", "the_inhibitor's_fate": {"Cu(111)": {"note": "These leave out a possible way of decomposing, which wasn't searched.", "r²SCAN+rVV10": ["stays", "stays", "stays"], "rev-vdW-DF2": ["stays", "stays", "stays but may not fill its layer"], "optB88-vdW": ["stays", "stays", "stays"]}, "SiO₂": {"r²SCAN+rVV10": ["stays", "is thinned by heat", "is thinned by heat"], "rev-vdW-DF2": ["is thinned by heat", "is thinned by heat", "is thinned by heat"], "optB88-vdW": ["reacts too slowly to stay", "is thinned by heat", "is thinned by heat"], "HSE06-D3(BJ)": ["reacts too slowly to stay", "is thinned by heat", "is thinned by heat"], "ωB97M-V": ["stays", "is thinned by heat", "is thinned by heat"]}}, "log10_of_the_precursor's_uptake_on_Cu(111)_over_that_on_SiO₂": {"without the inhibitor": {"r²SCAN+rVV10": ["-3.0 to 0.0", "-5.5 to 0.0", "-7.1 to 0.0"], "rev-vdW-DF2": ["-8.7 to 0.1", "-9.8 to 0.4", "-10.1 to 0.9"], "optB88-vdW": ["-8.1 to 0.0", "-9.6 to 0.0", "-10.5 to 0.0"], "spread": [5.7, 4.3, 3.4]}}, "at_250_C": {"the inhibitor": "By r²SCAN+rVV10, on Cu(111) the inhibitor stays, and on SiO₂ it is thinned by heat. On Cu(111) the layer's form lasts only if the H that it loses is carried off. On Cu(111) H₂O removes a better-held molecule of the layer in very roughly 10^-1 s (C₅H₉O₂* + H₂O → tBuCOOH + OH*, +0.6 eV). What that leaves can differ from the calculated gap. On Cu(111) the layer may decompose far sooner than calculated, by a scission that wasn't searched. On SiO₂ heat removes a better-held molecule of the layer in about 10^-1 s (C₅H₉O₂* + H* → tBuCOOH, +1.8 eV), but that uses up the acidic H, and so only thins it. What that leaves can differ from the calculated gap. On SiO₂ H₂O removes a better-held molecule of the layer in very roughly 10^1 s (C₅H₉O₂* + H₂O → tBuCOOH + OH*, +0.3 eV). What that leaves can differ from the calculated gap.", "without the inhibitor": "By r²SCAN+rVV10, on Cu(111) the precursor is taken up by reacting (HfCl₄ → HfCl₃* + Cl*), at about 10^-1 s⁻¹, or at about 10^4 s⁻¹ if that product, which can fall back, is used up at once. On SiO₂ the precursor is taken up by reacting (O–H* + HfCl₄ → O–HfCl₃* + HCl), at about 10^4 s⁻¹. Its calculated uptake is left undecided between the two by all 3 methods."}}, "run_times": {"about": "Measured hours of all the calculations that this pair draws on, most of which other records share. A card is a GPU.", "programs": ["dft", "dft", "PET-MAD-S 1.6.0", "dft-python", "simple-dftd3 1.7"], "r²SCAN+rVV10": {"core_hours": 1382.24}, "rev-vdW-DF2": {"core_hours": 199.48}, "optB88-vdW": {"core_hours": 223.46}, "HSE06-D3(BJ)": {"core_hours": 20.82, "card_hours": 0.14}, "ωB97M-V": {"core_hours": 112.1, "card_hours": 0.21}, "searches, and other runs": {"core_hours": 870.09, "card_hours": 0.3}}}